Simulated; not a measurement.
{"formula": "CdGa4As4S", "space_group": "R3m", "property": "point defect", "of": {"defect": "As on S's site"}, "method": {"name": "r²SCAN supercell at one k-point, searched from several starting structures in PBEsol, corrected for its size, and set against HSE06's band edges", "program": "VASP 6.6.1, with our DFT code for the band edges and the permittivity, and pydefect 0.10.1 for the correction", "known_error": "This sort of defect wasn't checked systematically, but donors' levels deeper than 0.1 eV were 0.4 eV from measured ones on average, and anion vacancies' 0.6 eV; formation energies were 0.5 eV off for Schottky and Frenkel pairs, nearly all in halides, and a like calculation of neutral oxygen vacancies was 0.8 eV off."}, "notes": ["Charges from +1 to −1 were calculated, in a supercell of 70 atoms whose images lie 10.6 Å apart. There, at one mean-value k-point, away from Γ, VASP relaxed eight defect structures with PBEsol, and then, with r²SCAN, the best at each charge that the defect held. A relaxation stops, often at its first step in the second functional, once it is predicted to gain under 4 meV more in the first or 8 meV in the second, and that gain is counted. One that runs out of steps may have up to 50 meV left. The size correction (after Kumagai and Oba) uses a static permittivity of 12.7 to 13.0 by axis.", "Only the nearest neighbours are listed, so longer bonds may be left out."], "caution": "Some of these results are doubtful; see the notes after them.", "values": {"host_band_gap_eV": 1.24, "stable_charges": [0, -1], "transition_levels": [{"charges": "0/-1", "above_valence_band_eV": 0.04, "below_conduction_band_eV": 1.2, "kind": "shallow acceptor"}], "formation_energy_with_fermi_level_at_valence_band_top_eV": {"0": 0.95, "-1": 0.99}, "formation_energy_with_fermi_level_in_mid_gap_eV": 0.37, "growth_for_these_energies": {"favours_the_defect": "most", "chemical_potentials_from_elements_at_0_K_eV": {"As": -0.11, "S": -1.39}, "in_equilibrium_with": ["the phases into which the crystal would decompose, in its place", "solid GaAs from the Materials Project", "solid Cd₃As₂ from the Materials Project", "solid CdAs₂ from the Materials Project"]}, "opposite_growth": {"chemical_potentials_from_elements_at_0_K_eV": {"As": -0.54, "S": -1.19}, "in_equilibrium_with": ["the phases into which the crystal would decompose, in its place", "solid CdS from the Materials Project", "solid GaS from the Materials Project"], "adds_to_formation_energy_eV": 0.63}}, "structure": {"cell": {"a": 4.02, "c": 49.762}, "sites": [["Cd", "3a", 0, 0, 0], ["Ga", "3a", 0, 0, 0.1997], ["Ga", "3a", 0, 0, 0.4016], ["Ga", "3a", 0, 0, 0.5984], ["Ga", "3a", 0, 0, 0.8006], ["As", "3a", 0, 0, 0.0521], ["As", "3a", 0, 0, 0.2492], ["As", "3a", 0, 0, 0.4512], ["As", "3a", 0, 0, 0.8502], ["S", "3a", 0, 0, 0.6447]], "relaxed_in": "r²SCAN", "starting_structure": "a calculated one from the Materials Project"}, "ground_state": {"method": "r²SCAN", "program": "our DFT code", "energy_above_hull_meV_per_atom": 7, "magnetic_order": "none"}, "notes_on_the_results": {"notes": ["Aligned by the mean electrostatic potential, HSE06's valence-band top lies 0.17 eV below r²SCAN's, and its conduction-band bottom 0.22 eV above r²SCAN's, whose gap is 0.85 eV with the supercell's settings. Unless it is said below, a deep level stays put while those edges move, so its depth changes by that edge's shift.", "The level (0/−1) is shallow: no deeper state of its hole was found by a search that began in PBEsol, and a hydrogen-like model with a calculated band mass of 0.44 free-electron masses binds it by roughly 0.036 eV.", "At a charge of −1, it has 1 Ga at 2.34 Å and 3 Cd at 2.55 Å, where S had 1 Ga at 2.30 Å and 3 Cd at 2.56 Å.", "These energies put the crystal 7 meV per atom above its competing phases of other formulas, which is within the functional's error, so it is taken as level with them, which narrows the chemical potentials' range or fixes them.", "With the Fermi level at the valence-band top, the formation energy is 1.99 eV at a charge of +1. By these runs that charge is never stable, and in a larger cell the defect may not keep it.", "With the Fermi level less than 0.25 eV below the conduction-band bottom its energy is below zero, so it would form until it had pushed the Fermi level back.", "The remaining notes are on the crystal's structure and ground state.", "At its size, the gap in r²SCAN is typically 20 to 40% too narrow, by our tests, and can be under half the real one."]}, "run_times": {"this_property": ["Our DFT code, r²SCAN single point (10 atoms, 49 k-points): 11 s on 4 vCPUs (AMD EPYC).", "Our DFT code, HSE06 single point (10 atoms, 100 k-points): 47 min on 16 vCPUs (AMD EPYC).", "Our DFT code, r²SCAN single point with band energies (10 atoms, 100 k-points, bands at 4 k-points): 13 s on 4 vCPUs (AMD EPYC).", "Our DFT code, r²SCAN DFPT Γ-point phonons, permittivity and Born charges with their ground state (10 atoms, 121 k-points, 484-point k-mesh for the density and further k-points of its own for the field's response): 3.7 min on 16 vCPUs (AMD EPYC).", "pydefect, finite-size charge corrections, 7 runs: 2 to 3 s each on 4 vCPUs (AMD EPYC), summing to 18 s.", "Its runs, timed or not, include those on the perfect crystal, and any on an element, but not those behind its hull of competing phases."]}}